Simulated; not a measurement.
{"formula": "Pb5I2F8", "space_group": "R3m", "property": "effective masses", "method": {"name": "r²SCAN+rVV10 without spin–orbit coupling or phonons, as the bare bands' conductivity masses, averaged over each edge's carriers at 300 K", "program": "The DFT code and BoltzTraP2 26.3.1", "known_error": "Without spin–orbit coupling, masses in compounds of Tl, Pb, Bi, Po or At can be far off, and in our tests on two lead chalcogenides were about four times the measured ones or more."}, "notes": ["A carrier's mass is the harmonic mean over directions.", "The distance to the next band is the least at one k-point, among the states within 0.1 eV of the edge.", "Spin–orbit coupling on its heavy atoms can change the masses markedly.", "Spin–orbit coupling splits a degenerate valence top, and can make the holes' density-of-states mass lighter.", "Values are capped at 50 mₑ. A heavier mass is only rough, and the interpolation's noise can make it far too light.", "Coordinates of k are in the reciprocal axes of the conventional cell.", "The remaining notes are on the crystal's structure and ground state.", "Without spin–orbit coupling, the gap in r²SCAN+rVV10 of a halide of Tl or Pb is typically about 10% too narrow.", "With spin–orbit coupling a gap in r²SCAN+rVV10 is usually too narrow, so it needn't be nearer the real one than the gap without."], "caution": "The crystal's structure or ground state is in some doubt; see the notes after the results.", "structure": {"cell": {"a": 4.266, "c": 56.711}, "sites": [["Pb", "3a", 0, 0, 0], ["Pb", "3a", 0, 0, 0.0868], ["Pb", "3a", 0, 0, 0.2721], ["Pb", "3a", 0, 0, 0.4694], ["Pb", "3a", 0, 0, 0.5562], ["I", "3a", 0, 0, 0.7072], ["I", "3a", 0, 0, 0.8431], ["F", "3a", 0, 0, 0.1287], ["F", "3a", 0, 0, 0.2283], ["F", "3a", 0, 0, 0.3233], ["F", "3a", 0, 0, 0.4242], ["F", "3a", 0, 0, 0.5985], ["F", "3a", 0, 0, 0.7753], ["F", "3a", 0, 0, 0.9096], ["F", "3a", 0, 0, 0.9601]], "relaxed_in": "r²SCAN+rVV10", "starting_structure": "a calculated one from the Materials Project"}, "values": {"electron_mass_mₑ": 1.7, "electron_masses_by_direction_mₑ": {"in the ab plane": 1.2, "along c": "over 50"}, "electron_density_of_states_mass_mₑ": 5.8, "effective_density_of_conduction_states_at_300_K_per_cm3": 3.5e+20, "conduction_bottom_at": "zone-boundary point k = (0, 0.5, 1)", "distance_to_the_next_conduction_band_eV": 0.61, "hole_mass_mₑ": 1.8, "hole_masses_by_direction_mₑ": {"in the ab plane": 1.2, "along c": "over 50"}, "hole_density_of_states_mass_mₑ": 3.0, "effective_density_of_valence_states_at_300_K_per_cm3": 1.3e+20, "valence_top_at": "Γ", "distance_to_the_next_valence_band_eV": 0.0}, "ground_state": {"method": "r²SCAN+rVV10", "program": "dft", "energy_above_hull_meV_per_atom": 48, "magnetic_order": "none"}, "notes_on_the_results": {"notes": ["Electrons, whose edge lies at the zone-boundary point k = (0, 0.5, 1): 1.16 mₑ in the ab plane and 160 along c, with a harmonic mean of 1.74. Their density-of-states mass, with all bands and valleys, is 5.76 mₑ. At the edge's own wavevector, the next band lies 0.76 eV higher. Among the states within 0.1 eV of the edge, that vertical distance falls to about 0.61 eV.", "Holes, whose edge lies at Γ: 1.19 mₑ in the ab plane and over 100000 along c, with a harmonic mean of 1.78. Their density-of-states mass, with all bands and valleys, is 3.01 mₑ. Two bands meet at the edge.", "The remaining notes are on the crystal's structure and ground state.", "The crystal's strongest bonds, judged by their lengths, formed layers before its relaxation, and now form a three-dimensional network."]}, "run_times": {"this_property": ["r²SCAN+rVV10 single point with band energies, 5 runs (15 atoms, 49 k-points): from 8 s (bands at 28 k-points) to 42 s (bands at 320 k-points) on 16 vCPUs (AMD EPYC), summing to 2.4 min.", "r²SCAN+rVV10 single point with band energies (15 atoms, 49 k-points, bands at 2 k-points): 13 s on 4 vCPUs (AMD EPYC).", "BoltzTraP2, band interpolation and Boltzmann transport (15 atoms, 6 bands, 412 irreducible k-points): 4 s on 4 vCPUs (Intel Xeon).", "Together these used 39 vCPU-minutes."]}}